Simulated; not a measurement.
{"formula": "La2CrN4", "space_group": "Pnma", "property": "spin–orbit splittings at the band edges", "method": {"name": "r²SCAN with spin–orbit coupling", "program": "dft", "known_error": "In our tests on 11 semiconductors with no atom heavier than tellurium, r²SCAN's split-off energies were typically 5% under the measured ones (in Carrier and Wei, arXiv:cond-mat/0403409), while its gaps are usually too narrow, and its spin splittings have had only one test against measurement (Sakano et al., arXiv:1205.3005)."}, "notes": ["The bands, and so the gap, were made self-consistent with spin–orbit coupling, with no atom moved.", "The crystal has an inversion, which with time reversal keeps every level twofold, so no band's spins are split.", "Coordinates of k are in the reciprocal axes of the conventional cell.", "The remaining notes are on the crystal's structure and ground state.", "The gap in r²SCAN is typically 20 to 30% too narrow, by our tests."], "structure": {"cell": {"a": 7.3, "b": 5.552, "c": 10.063}, "sites": [["La", "4c", 0.0169, 0.25, 0.1901], ["La", "4c", 0.3452, 0.25, 0.9242], ["Cr", "4c", 0.2745, 0.25, 0.5742], ["N", "4c", 0.0087, 0.25, 0.912], ["N", "4c", 0.2093, 0.25, 0.4086], ["N", "8d", 0.1786, 0.5026, 0.6417]], "relaxed_in": "r²SCAN", "starting_structure": "a calculated one from the Alexandria database"}, "values": {"r²SCAN_gap_without_the_coupling_eV": 1.74, "r²SCAN_gap_with_the_coupling_eV": 1.73, "valence_top_at": "near k = (0, 0.17, 0)", "conduction_bottom_at": "zone-boundary point k = (0, 0.5, 0.5)", "valence_spin_splitting_meV": 0, "valence_spin_splitting_coefficient_α_eV_Å": 0, "conduction_spin_splitting_meV": 0, "conduction_spin_splitting_coefficient_α_eV_Å": 0}, "ground_state": {"method": "r²SCAN", "program": "dft", "energy_above_hull_meV_per_atom": 0, "magnetic_order": "none"}, "notes_on_the_results": {"notes": ["Without the coupling, neither edge is a threefold level that lies clear of the other bands, so no split-off energy is given."]}, "run_times": {"this_property": ["r²SCAN+SOC single point with band energies (28 atoms, 24 k-points, with a search for the band edges over many further k-points): 41 s on 16 vCPUs (AMD EPYC)."]}}